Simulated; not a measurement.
{"formula": "V6PtGa", "space_group": "Pm-3", "property": "Bader charges", "method": {"name": "r²SCAN, with Bader's analysis of the density", "program": "our DFT code", "known_error": "In our tests on over 100 crystals, our DFT code's and VASP's mean charges of an element differed by 0.01 e in the median, and by about 0.3 e at most, in perchlorates, where our DFT code's match a calculation with all the electrons."}, "notes": ["A Bader charge is not an oxidation state: in a salt it's usually smaller, and in an alloy it also counts how the atoms share the space.", "Our own script averages the atoms' charges, and gives any maximum of the density on a bond between two like atoms of a non-metal or metalloid to those atoms.", "Electrons between the atoms, as in an electride, count as an atom's unless the density has a maximum there.", "The values leave out spin–orbit coupling."], "caution": "The crystal's structure or ground state is in some doubt; see the notes after the results.", "structure": {"cell": {"a": 4.781}, "sites": [["V", "6f", 0.2484, 0, 0.5], ["Pt", "1a", 0, 0, 0], ["Ga", "1b", 0.5, 0.5, 0.5]], "relaxed_in": "r²SCAN", "starting_structure": "a calculated one from the Open Quantum Materials Database"}, "values": {"mean_charges_e": {"V": 0.58, "Pt": -2.34, "Ga": -1.16}, "mean_basin_volumes_Å3": {"V": 11.6, "Pt": 22.4, "Ga": 17.4}}, "ground_state": {"method": "r²SCAN", "program": "our DFT code", "energy_above_hull_meV_per_atom": 9, "magnetic_order": "antiferromagnetic", "kind_of_order_is_decided_in_this_method": false}, "notes_on_the_results": {"notes": ["The remaining notes are on the crystal's structure and ground state.", "The magnetic order is undecided, since the lowest states are too close to rank with confidence. DFT often gives a metal weak moments that the real one lacks, so this one's may not be real.", "In its magnetic order, a distortion strains the crystal by up to 0.2%, which is averaged out in the structure that is given."]}, "run_times": {"this_property": ["Our DFT code, r²SCAN single point with Bader charges (8 atoms, 864 k-points, spin-polarised): 75 s on 16 vCPUs (AMD EPYC)."]}}